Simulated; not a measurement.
{"formula": "Y3Ge4", "space_group": "Cmcm", "property": "Seebeck coefficient against doping and temperature", "of": {"carriers": "electrons"}, "method": {"name": "Boltzmann equation at a constant relaxation time, on HSE06's bands with spin–orbit coupling, as our own script fitted them to its levels and r²SCAN's", "program": "The DFT code and BoltzTraP2 26.3.1", "known_error": "In our tests on five undoped semimetals at 300 K, it had the wrong sign in two, and missed the measured coefficients by 8 to 79 μV/K, while it gave another, Fe₂VAl, a false gap of about 1 eV. In later tests with the DFT code on ScAs and WSi₂, whose bands overlap by over 1 eV, it had the right signs, and missed their small coefficients by up to 7 μV/K. Our only test on a doped crystal whose bands overlap by over 0.1 eV in r²SCAN was Cu₃SbSe₄, which is really a semiconductor, and there it missed measured coefficients by up to 370 μV/K."}, "notes": ["Each mass is that of one parabolic band with as many electrons and the same conductivity or Seebeck coefficient. Those are of the electrons alone, and count the undoped crystal's own among them. The Seebeck mass is null where no such band was found.", "The values without an axis are for grains of all orientations side by side.", "While one sign of carrier conducts, the coefficient depends on how the relaxation time changes with energy, and not on its length. The second set of values has scattering in proportion to the density of states, which in doped crystals missed measurements by more, nearly always falling short, and sometimes had the wrong sign. Among undoped semimetals it had the measured sign in CoSi, NbP, NbAs, TaAs and ScAs, but on r²SCAN's bands not in Fe₂VAl.", "Doping only moves the Fermi level in the static crystal's bands, which is crude at 10²¹ per cm³. Phonon drag and polarons are left out, and whether the crystal can be so doped or so heated isn't calculated."], "caution": "Some of these results are doubtful; see the notes after them.", "structure": {"cell": {"a": 4.076, "b": 10.673, "c": 14.266}, "sites": [["Y", "4c", 0, 0.0459, 0.25], ["Y", "8f", 0, 0.3308, 0.0966], ["Ge", "4a", 0, 0, 0], ["Ge", "4c", 0, 0.7729, 0.25], ["Ge", "8f", 0, 0.3797, 0.6091]], "relaxed_in": "r²SCAN", "starting_structure": "a calculated one from the Materials Project"}, "values": {"seebeck_coefficient_microvolt_per_K": null}, "ground_state": {"method": "r²SCAN", "program": "dft", "energy_above_hull_meV_per_atom": 1, "magnetic_order": "none"}, "notes_on_the_results": {"notes": ["The interpolation misses further points by about 19 meV, which is more than our check allows. So the figures are only a guide, and aren't counted as this crystal's values.", "The bands are r²SCAN's, corrected by a fit to HSE06's own levels at 48 k-points. Near the edges the fit misses a point that is left out of it by about 12 meV, on average.", "The bands have an overlap of 1.80 eV, against an overlap of 1.55 eV in r²SCAN with spin–orbit coupling. A narrow gap or an overlap can change much with the method, and these results with it. HSE06 was made self-consistent on a thin k-mesh, which can widen a narrow gap by about 0.05 eV.", "Within 0.3 eV of their bottom, the conduction bands have minima at the zone-boundary point k = (0.5, 0.5, 0.5) (2 valleys). Here k is in the reciprocal axes of the conventional cell. Valleys with a barrier of under 15 meV between them count as one.", "BoltzTraP2 interpolated the bands from 783 k-points that symmetry leaves distinct, and misses further points in and around the overlap by about 19 meV.", "If the real crystal has a gap, even HSE06 may leave it too narrow or closed, since the structure was relaxed without one, which can move the bonds that set it.", "The undoped crystal's own electrons and holes change the coefficient by 10 μV/K or more up to 10²¹ per cm³ at 300 K, up to 10²¹ at 600 K and up to 10²¹ at 900 K, and the second set's often at heavier doping and lower temperature too. Those values, of which some even have their sign reversed, hang on the overlap, and on giving electrons and holes the same relaxation time.", "The undoped values hang on the overlap, and the coefficient above all on the assumption that electrons and holes have the same relaxation time. At 300, 600 and 900 K the two sets disagree even in its sign, so the bands alone don't settle it.", "No doping that was calculated gives the coefficient the carriers' own sign, so they have no power factor."]}, "run_times": {"this_property": ["r²SCAN+SOC single point with band energies, 16 runs (14 atoms, 160 k-points): from 22 s (bands at 6 k-points) to 60 s (bands at 64 k-points) on 16 vCPUs (AMD EPYC), summing to 12 min.", "Gaussian-process model of a hybrid's correction to the bands, 4 runs: 2 s each on 4 vCPUs (AMD EPYC), summing to 8 s.", "HSE06+SOC single point with band energies, 4 runs (14 atoms, 12 k-points, light settings): from 9.1 min (bands at 9 k-points) to 12 min (bands at 12 k-points) on 32 vCPUs (AMD EPYC), summing to 44 min.", "BoltzTraP2, band interpolation and Boltzmann transport (14 atoms, 22 bands, 783 irreducible k-points): 46 s on 4 vCPUs (AMD EPYC).", "BoltzTraP2, band interpolation and search for valleys (14 atoms, 22 bands, 783 irreducible k-points): 27 s on 4 vCPUs (AMD EPYC).", "Together these used 27 vCPU-hours."]}}